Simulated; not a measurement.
{"formula": "CrFePt6", "space_group": "P4/mmm", "property": "relaxed structure and formation energy", "method": {"name": "r²SCAN", "program": "our DFT code", "known_error": "On magnetic metals in our tests, it missed measured formation enthalpies by 0.08 eV per atom and volumes by 2% on average. Its competing phases and elements may have used any of our builds. Put on one zero, their energies agreed within 0.13 meV per atom in nine of ten, but about one magnetic run in fifty ended in another state."}, "notes": ["A learned potential took the relaxation's first steps, and DFT finished it. No distortion of lower symmetry was looked for, except any that an order of spins or orbitals brings, so the crystal may be unstable against one.", "The values with spin–orbit coupling rest on a further run, with no atom moved and the spins started along c. All the others leave it out. In our tests on six compounds, our DFT code and VASP differed by 0.01 eV per atom on average in the coupling's effect on the formation energy.", "The hull is built from a list of measured and predicted phases of these elements, in the same method. Most of those were relaxed by a learned potential and then loosely by DFT, which in a few left the potential's cell as it was.", "In our tests the cohesive energies of 22 transition metals missed by 0.4 eV per atom on average, and a compound carries its elements' errors in proportion.", "The states at the Fermi level are averaged over about 0.1 eV.", "A label such as Pt1 counts that element's sites, in the structure's order.", "The formation energy is relative to antiferromagnetic bcc Cr, ferromagnetic bcc Fe and fcc Pt.", "Our list of phases has no other structure of this formula, so none was compared.", "r²SCAN puts the magnetic metals Cr, Fe and Co too low in energy beside many of their compounds, so one that has been made can seem unstable, most of all where that element is among its competing phases. In our tests, the formation energies of CoSb, Co₂P, Zr₂Co, HfCo₂, FeGe, FeSi and Cr₃Si lay about 0.1 to 0.2 eV per atom above measured ones, but those of Pt's alloys with Cr or Fe (CrPt₃, FePt, FePt₃ and Fe₃Pt) lay about as far below.", "r²SCAN can give a metal moments that are too large, or that the real one lacks, and can choose the wrong order."], "structure": {"cell": {"a": 3.9, "c": 7.76}, "sites": [["Cr", "1a", 0, 0, 0], ["Fe", "1b", 0, 0, 0.5], ["Pt", "1c", 0.5, 0.5, 0], ["Pt", "1d", 0.5, 0.5, 0.5], ["Pt", "4i", 0, 0.5, 0.2533]], "relaxed_in": "r²SCAN", "before_relaxation": {"source": "a calculated one from the Alexandria database", "space_group": "P4/mmm", "cell": {"a": 3.916, "c": 7.848}, "sites": [["Cr", "1a", 0, 0, 0], ["Fe", "1b", 0, 0, 0.5], ["Pt", "1c", 0.5, 0.5, 0], ["Pt", "1d", 0.5, 0.5, 0.5], ["Pt", "4i", 0, 0.5, 0.2515]]}}, "values": {"formation_energy_eV_per_atom": -0.32, "energy_above_hull_meV_per_atom": 0, "cohesive_energy_eV_per_atom": 5.6, "band_gap_eV": 0.0, "states_at_fermi_level_per_eV_per_atom": 1.07, "unenhanced_sommerfeld_coefficient_mJ_per_K2_per_mol_of_atoms": 2.53, "density_g_per_cm3": 17.98, "volume_Å3_per_atom": 14.76, "magnetic_order": "antiferromagnetic", "kind_of_order_is_decided_in_this_method": true, "net_moment_μB_per_formula_unit": 0.0, "formation_energy_with_spin_orbit_eV_per_atom": -0.301, "band_gap_with_spin_orbit_eV": 0.0, "states_at_fermi_level_with_spin_orbit_per_eV_per_atom": 1.07, "dimensions_of_bonding": 3, "is_polar": false, "nearest_neighbours_Å": {"Fe–Pt": 2.73, "Pt–Pt": 2.73, "Cr–Pt": 2.76}, "neighbours": {"Cr": "12 Pt (4 at 2.76 and 8 at 2.77 Å) [cuboctahedron]", "Fe": "12 Pt (8 at 2.73 and 4 at 2.76 Å) [cuboctahedron]", "Pt1": "4 Cr at 2.76 Å and 8 Pt at 2.77 Å [cuboctahedron]", "Pt2": "8 Pt at 2.73 Å and 4 Fe at 2.76 Å [cuboctahedron]", "Pt3": "2 Fe at 2.73 Å, 8 Pt (2 at 2.73, 4 at 2.76 and 2 at 2.77 Å) and 2 Cr at 2.77 Å [cuboctahedron]"}, "shortest_distances_of_other_pairs_Å": {"Cr–Fe": 3.88, "Cr–Cr": 3.9, "Fe–Fe": 3.9}, "lowest_mixture_of_other_formulas": [{"formula": "Cr3FePt12", "space_group": "P4/mmm", "share_of_atoms": 0.667, "formation_energy_eV_per_atom": -0.326, "structure_is_from": "Alexandria"}, {"formula": "FePt3", "space_group": "Pm-3m", "share_of_atoms": 0.333, "formation_energy_eV_per_atom": -0.297, "structure_is_from": "the Materials Project"}], "energy_above_that_mixture_meV_per_atom": -4}, "run_times": {"relaxation_and_ground_state": ["The learned potential PET-OMat, first guess at the structure, which DFT may not use (8 atoms): 7 s on 4 vCPUs (AMD EPYC).", "Our DFT code, r²SCAN single point, 13 runs (spin-polarised): from 10 s (8 atoms, 72 k-points) to 51 s (16 atoms, 196 k-points, light settings) on 4 vCPUs (AMD EPYC), summing to 5.0 min.", "Our DFT code, r²SCAN single point, 6 runs (spin-polarised): from 16 s (16 atoms, 192 k-points, light settings) to 29 s (32 atoms, 100 k-points, light settings) on 16 vCPUs (AMD EPYC), summing to 2.1 min.", "Our DFT code, r²SCAN relaxation, 3 runs (spin-polarised): from 12 s (8 atoms, 300 k-points, 5 steps) to 19 s (16 atoms, 150 k-points, 4 steps) on 16 vCPUs (AMD EPYC), summing to 46 s.", "Our DFT code, r²SCAN single point with band energies (16 atoms, 392 k-points, bands at 100 k-points, spin-polarised): 42 s on 16 vCPUs (AMD EPYC).", "Our DFT code, r²SCAN single point with density of states (16 atoms, 72 k-points, 576-point k-mesh for the density of states, spin-polarised): 20 s on 16 vCPUs (AMD EPYC).", "Our DFT code, r²SCAN+SOC single point with density of states (16 atoms, 72 k-points, 576-point k-mesh for the density of states): 52 s on 16 vCPUs (AMD EPYC).", "Together these used 96 vCPU-minutes."]}}